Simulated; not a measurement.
{"formula": "Mg2PbBi2", "space_group": "P-3m1", "property": "orbital make-up of the electronic states", "method": {"name": "r²SCAN+rVV10, with Löwdin's projections of the states", "program": "our DFT code", "known_error": "In our tests on 61 crystals, our DFT code and VASP agreed within 0.05 eV on a centre and 1 point on a share nine times in ten, but another choice of orbitals often changes a share by 10 to 60% of itself, and typically moves a centre by 0.1 eV, or by 0.3 for an early metal's d and 0.7 for a metal's p."}, "notes": ["Our DFT code projects the states on free atoms' orbitals, made orthogonal by Löwdin's method, and our own script averages over energy, so counts and shares are approximate.", "A shell's centre is the mean energy of the middle 80% of its filled states, over all its element's atoms, and its marks are the means around their 10% and 90% points. Its count includes its share of the bonds, so a formally empty shell has one too.", "Energies are from the valence-band top, and states are counted down to −17 eV. A shell may have gaps between its marks, so its centre is a mean and needn't be a level. Weight in a distant band can pull a mark far out, and the centre too.", "The shares of the highest filled and the lowest empty state are means over any states that are degenerate with them. Those within 0.3 eV can differ, since a flatter band nearby can outweigh that state.", "The rest of the states lies in shells that aren't named, such as most elements' outer s, or in no orbital, as between the atoms. Most metals' empty p shells aren't projected on, so their neighbours' counts and shares take in part of that weight.", "These states are calculated without spin–orbit coupling, which would split Bi 6p and Pb 6p, and could mix or swap the make-up of the band edges.", "The remaining notes are on the crystal's structure and ground state.", "Without spin–orbit coupling, the gap in r²SCAN+rVV10 of a compound of Pb, Bi or Po can be far wider than the real one, as it is in PbTe and Bi₂Te₃.", "With spin–orbit coupling a gap in r²SCAN+rVV10 is usually too narrow, so it needn't be nearer the real one than the gap without."], "values": {"filled_shells": {"Pb 6s": {"electrons_per_atom": 1.9, "centre_eV": -7.84, "lower_mark_eV": -10.1, "upper_mark_eV": -2.4}, "Pb 6p": {"electrons_per_atom": 1.9, "centre_eV": null, "lower_mark_eV": null, "upper_mark_eV": -1.1}, "Bi 6s": {"electrons_per_atom": 1.8, "centre_eV": -10.6, "lower_mark_eV": -11.3, "upper_mark_eV": -7.6}, "Bi 6p": {"electrons_per_atom": 4.4, "centre_eV": -1.97, "lower_mark_eV": -4.3, "upper_mark_eV": -0.6}}, "shares_within_0.3_eV_of_the_valence_band_top_percent": {"Bi 6p": 84, "Pb 6s": 7, "Pb 6p": 4, "the rest": 4}, "shares_within_0.3_eV_of_the_conduction_band_bottom_percent": {"Pb 6p": 49, "Bi 6s": 16, "Bi 6p": 11, "Pb 6s": 1, "the rest": 23}, "shares_of_the_highest_filled_state_percent": {"Bi 6p": 81, "Pb 6s": 15, "the rest": 3}, "shares_of_the_lowest_empty_state_percent": {"Pb 6p": 61, "Bi 6s": 22, "Bi 6p": 1, "the rest": 16}}, "structure": {"cell": {"a": 4.805, "c": 7.684}, "sites": [["Mg", "2d", "1/3", "2/3", 0.3697], ["Pb", "1a", 0, 0, 0], ["Bi", "2d", "1/3", "2/3", 0.756]], "relaxed_in": "r²SCAN+rVV10", "starting_structure": "a calculated one, made by putting other elements into a structure from the Materials Project or the Crystallography Open Database and relaxing it with the learned potential PET-OMat"}, "ground_state": {"method": "r²SCAN+rVV10", "program": "our DFT code", "energy_above_hull_meV_per_atom": 0, "magnetic_order": "none"}, "notes_on_the_results": {"notes": ["Part of Pb 6p lies far down, among the s bands, which pull its lower mark down to −9.2 eV, and can pull its centre too, which comes out at −3.03 eV, so neither is given as a value."]}, "run_times": {"this_property": ["Our DFT code, r²SCAN+rVV10 single point with density of states (5 atoms, 196 k-points, 1,352-point k-mesh for the density of states): 13 s on 16 vCPUs (Intel Xeon)."]}}